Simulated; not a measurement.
{"formula": "Ga3AlAs4", "space_group": "P-43m", "property": "Seebeck coefficient against doping and temperature", "of": {"carriers": "electrons"}, "method": {"name": "Boltzmann equation at a constant relaxation time, on HSE06's bands with spin–orbit coupling, as our own script fitted them to its levels and r²SCAN's", "program": "The DFT code and BoltzTraP2 26.3.1"}, "notes": ["BoltzTraP2 interpolated the bands from 130 k-points that symmetry leaves distinct, and misses further points near the edges by about 2 meV.", "Each mass is that of one parabolic band with as many electrons and the same conductivity or Seebeck coefficient.", "While one sign of carrier conducts, the coefficient depends on how the relaxation time changes with energy, and not on its length. The second set of values has scattering in proportion to the density of states, which in doped crystals missed measurements by more, nearly always falling short, and sometimes had the wrong sign.", "Doping only moves the Fermi level in the static crystal's bands, which is crude at 10²¹ per cm³. Phonon drag and polarons are left out, and whether the crystal can be so doped or so heated isn't calculated.", "The remaining notes are on the crystal's structure and ground state.", "The gap in r²SCAN is typically 20 to 30% too narrow, by our tests."], "caution": "Some of these results are doubtful; see the notes after them.", "structure": {"cell": {"a": 5.671}, "sites": [["Ga", "3c", 0, 0.5, 0.5], ["Al", "1a", 0, 0, 0], ["As", "4e", 0.2498, 0.2498, 0.2498]], "relaxed_in": "r²SCAN", "starting_structure": "an ordered model of a disordered alloy, made by putting other elements into a structure from the Materials Project or the Crystallography Open Database and relaxing it with the learned potential PET-OMat"}, "values": {"net_doping_per_cm3": [1e+18, 1e+19, 1e+20, 1e+21], "seebeck_coefficient_microvolt_per_K": {"300 K": [-221, -133, -64, null], "600 K": [-407, -246, -132, null], "900 K": [-531, -345, -198, null]}, "seebeck_coefficient_with_scattering_by_density_of_states_microvolt_per_K": {"300 K": [-136, 9, -20, null], "600 K": [-248, -78, -22, null], "900 K": [-342, -156, -41, null]}, "conductivity_over_relaxation_time_1e18_per_ohm_m_s": {"300 K": [0.27, 2.1, 14, null], "600 K": [0.19, 1.7, 13, null], "900 K": [0.15, 1.4, 12, null]}, "undoped_seebeck_coefficient_microvolt_per_K": {"900 K": -458}, "undoped_seebeck_coefficient_with_scattering_by_density_of_states_microvolt_per_K": {"900 K": -814}, "undoped_conductivity_over_relaxation_time_1e18_per_ohm_m_s": {"900 K": 0.00032}, "undoped_carriers_of_each_sign_per_cm3": {"900 K": 1600000000000000.0}, "fermi_level_above_the_conduction_band_bottom_eV": {"300 K": [0.02, 0.12, 0.26, null], "600 K": [-0.07, 0.06, 0.24, null], "900 K": [-0.2, -0.02, 0.19, null]}, "conductivity_mass_in_electron_masses": {"300 K": [0.1, 0.14, 0.2, null], "600 K": [0.15, 0.16, 0.21, null], "900 K": [0.19, 0.2, 0.24, null]}, "seebeck_mass_in_electron_masses": {"300 K": [0.11, 0.24, 0.47, null], "600 K": [0.26, 0.33, 0.55, null], "900 K": [0.45, 0.48, 0.68, null]}, "highest_power_factor_over_relaxation_time_1e10_W_per_m_K2_s": {"300 K": 15, "600 K": 52, "900 K": 110}, "doping_at_that_power_factor_per_cm3": {"300 K": 7e+20, "600 K": 8e+20, "900 K": 9e+20}, "seebeck_coefficient_at_that_power_factor_microvolt_per_K": {"300 K": -46, "600 K": -83, "900 K": -113}, "with_a_coefficient_of_at_least_100_microvolt_per_K": {"highest_power_factor_over_relaxation_time_1e10_W_per_m_K2_s": {"300 K": 5.8, "600 K": 35}, "doping_at_that_power_factor_per_cm3": {"300 K": 3e+19, "600 K": 3e+20}, "seebeck_coefficient_at_that_power_factor_microvolt_per_K": {"300 K": -101, "600 K": -100}}, "gap_of_these_bands_eV": 1.56}, "ground_state": {"method": "r²SCAN", "program": "dft", "energy_above_hull_meV_per_atom": 3, "magnetic_order": "none"}, "notes_on_the_results": {"notes": ["The bands are r²SCAN's, corrected by a fit to HSE06's own levels at 34 k-points. Near the edges the fit misses a point that is left out of it by about 2 meV, on average.", "The bands have a gap of 1.56 eV, against a gap of 1.20 eV in r²SCAN with spin–orbit coupling.", "Within 0.3 eV of their bottom, the conduction bands have minima at Γ (one valley) and at R (one valley, shared by 3 bands, 0.12 eV higher). Valleys with a barrier of under 15 meV between them count as one.", "The undoped values hang on the gap, and the coefficient above all on the assumption that electrons and holes have the same relaxation time. At 900 K they hold only for a perfect crystal, since a real one's defects can outnumber so few carriers. At 900 K the coefficient can be tens of μV/K off, since the sums count no state over 18 kT from the Fermi level. At 300 and 600 K the gap is too wide for the sums to give them.", "A null Seebeck coefficient at one doping is where the Fermi level would lie over 0.5 eV beyond the gap, which wasn't calculated.", "The highest power factor is sought among the dopings of 10¹⁷ to 10²¹ per cm³ that give the coefficient the carriers' own sign, and leave the Fermi level within 0.5 eV of the gap. At 300, 600 and 900 K it is still rising at one of those limits. At 300 and 600 K its coefficient is under 100 μV/K in size, so the carriers' own conduction of heat would leave a poor thermoelectric."], "on_the_method": {"known_error": "In our only tests with gaps over 1 eV in r²SCAN, on three oxides and TiCoSb, whose gaps reach 2.2 eV, it fell short of all 14 measured coefficients, typically by a third."}}, "run_times": {"this_property": ["r²SCAN+SOC single point with band energies, 3 runs (8 atoms, 54 k-points): from 19 s (bands at 4 k-points) to 28 s (bands at 19 k-points) on 4 vCPUs, summing to 68 s.", "r²SCAN+SOC single point with band energies, 2 runs (8 atoms, 54 k-points): 19 s (bands at 71 k-points) and 22 s (bands at 64 k-points) on 16 vCPUs (AMD EPYC).", "Gaussian-process model of a hybrid's correction to the bands, 3 runs: 1 to 2 s each on 4 vCPUs (AMD EPYC), summing to 5 s.", "HSE06+SOC single point with band energies, 2 runs (8 atoms, 3×3×3 k-mesh, light settings): 1.9 min (bands at 12 k-points) and 2.6 min (bands at 18 k-points) on 16 vCPUs (AMD EPYC).", "BoltzTraP2, band interpolation and Boltzmann transport (8 atoms, 20 bands, 130 irreducible k-points): 9 s on 4 vCPUs (AMD EPYC).", "BoltzTraP2, band interpolation and search for valleys (8 atoms, 20 bands, 130 irreducible k-points): 9 s on 4 vCPUs (AMD EPYC).", "Together these used 90 vCPU-minutes."]}}